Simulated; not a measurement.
{"formula": "Au4SnSb", "space_group": "P1", "property": "plasma frequency and Fermi velocity", "method": {"name": "r²SCAN", "program": "The DFT code and BoltzTraP2 26.3.1", "known_error": "In our tests on 28 metals, its plasma frequencies missed the measured ones by 13% in the median and were mostly too high, most of all in the magnets Fe and FeSn, at 1.7 and 2.6 times the measured."}, "notes": ["BoltzTraP2 interpolated the bands from 2311 irreducible k-points. The sums over the Fermi surface are at 300 K, without spin–orbit coupling. The plasma frequency is Drude's, unscreened. All electrons are taken to have one mean free path λ, which isn't calculated. Correlations that make electrons heavier are left out."], "values": {"plasma_frequency_eV": 5.59, "rms_fermi_velocity_1e5_m_per_s": 8.74, "resistivity_times_mean_free_path_1e-16_ohm_m2": 14.6, "lowest_plasma_frequency_eV": 5.37, "highest_plasma_frequency_eV": 5.86, "resistivity_times_mean_free_path_along_best_axis_1e-16_ohm_m2": 13.7, "resistivity_times_mean_free_path_along_worst_axis_1e-16_ohm_m2": 16.3}, "structure": {"cell": {"a": 4.187, "b": 4.838, "c": 7.67, "alpha": 77.93, "beta": 74.06, "gamma": 64.4}, "sites": [["Au", "1a", 0, 0, 0], ["Au", "1a", 0.0482, 0.2857, 0.6206], ["Au", "1a", 0.4138, 0.6889, 0.4888], ["Au", "1a", 0.6456, 0.5892, 0.1182], ["Sn", "1a", 0.2704, 0.2158, 0.2412], ["Sb", "1a", 0.6963, 0.8612, 0.7465]], "relaxed_in": "r²SCAN", "starting_structure": "a calculated one from the Alexandria database"}, "ground_state": {"method": "r²SCAN", "program": "dft", "energy_above_hull_meV_per_atom": 49, "magnetic_order": "none"}, "notes_on_the_results": {"notes": ["The plasma frequency is 5.86 eV along a, 5.52 at 26° from the normal to the ac plane and 5.37 at 3° from [1−1−1], with a root mean square of 5.59. On their own k-mesh, these sums have 0.35 states per eV and atom at the Fermi level.", "The resistivity times λ is 13.7 × 10⁻¹⁶ Ω m² at 4° from a, 14.1 at 5° from the normal to the ac plane and 16.3 at 10° from the normal to the ab plane, with a harmonic mean of 14.6.", "The remaining notes are on the crystal's structure and ground state.", "The crystal's structure is within 0.1 Å of space group Cm."]}, "run_times": {"this_property": ["r²SCAN single point with band energies, 6 runs (6 atoms, 360 k-points): from 15 s (bands at 320 k-points) to 48 s (bands at 1,155 k-points) on 16 vCPUs, summing to 2.9 min.", "BoltzTraP2, band interpolation and Boltzmann transport, 3 runs (6 atoms, 5 bands): from 12 s (841 irreducible k-points) to 30 s (2,311 irreducible k-points) on 4 vCPUs (AMD EPYC), summing to 56 s.", "Together these used 50 vCPU-minutes."]}}